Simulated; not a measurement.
{"formula": "NiCo3F8", "space_group": "P1", "property": "refractive index and optical absorption", "method": {"name": "r²SCAN+U by independent particles, moved to HSE06's gap, without excitons, local fields, phonons or spin–orbit coupling", "program": "dft", "known_error": "We have no test on magnets, and in our tests on 54 other crystals with direct gaps over 1.2 eV, it missed the refractive index measured below the gap by 3% on average."}, "notes": ["In a magnet one shift for all transitions is crude, and those within an ion's own shell, which colour many such crystals, are missing.", "The onsets share the error of HSE06's gap. In our tests on 44 magnetic insulators of 3d metals, HSE06 missed the measured gap, mostly an edge of absorption, by 0.7 eV on average, and was usually too wide.", "The remaining notes are on the crystal's structure and ground state.", "In our tests on five chlorides and bromides, the gap in r²SCAN with a U was up to 1.5 eV too narrow. We have tested no fluoride, whose gap may be several eV too narrow.", "r²SCAN+U can choose the wrong magnetic order, or give one to a crystal that really has none.", "With a U, an order of the d orbitals can distort a crystal far more than it really does."], "caution": "The crystal's structure or ground state is in some doubt; see the notes after the results.", "structure": {"cell": {"a": 4.025, "b": 6.686, "c": 6.687, "alpha": 72.41, "beta": 89.86, "gamma": 72.83}, "sites": [["Ni", "1a", 0, 0, 0], ["Co", "1a", 0.5892, 0.8041, 0.3954], ["Co", "1a", 0.6883, 0.6162, 0.9946], ["Co", "1a", 0.8983, 0.1908, 0.4], ["F", "1a", 0.0602, 0.8771, 0.3334], ["F", "1a", 0.1554, 0.6859, 0.9923], ["F", "1a", 0.4315, 0.1265, 0.4021], ["F", "1a", 0.5308, 0.9387, 0.0479], ["F", "1a", 0.6702, 0.6783, 0.6936], ["F", "1a", 0.7383, 0.5279, 0.3181], ["F", "1a", 0.8569, 0.2787, 0.0727], ["F", "1a", 0.9381, 0.1282, 0.7022]], "relaxed_in": "r²SCAN+U (U = 2.4 eV on Ni and 2.3 eV on Co)", "starting_structure": "a calculated one from the Alexandria database"}, "values": {"refractive_index_at_long_wavelengths": 1.49, "electronic_permittivity": 2.21, "refractive_index_at_589_nm": 1.5, "refractive_index_at_589_nm_by_polarisation": {"at 20° from b": 1.49, "at 33° from a": 1.49, "at 7° from c": 1.52}, "birefringence_at_long_wavelengths": 0.027, "birefringence_at_589_nm": 0.029, "abbe_number": 58, "onset_of_direct_absorption_at_1_per_μm_eV": 5.18, "onset_above_band_gap_eV": 0.29, "onset_of_direct_absorption_at_10_per_μm_eV": 6.44, "direct_absorption_at_589_nm_per_μm": 0, "efficiency_of_an_ideal_solar_cell_0.5_μm_thick_by_direct_absorption_percent": 0.0}, "ground_state": {"method": "r²SCAN+U", "program": "dft", "energy_above_hull_meV_per_atom": 109, "magnetic_order": "antiferromagnetic"}, "notes_on_the_results": {"notes": ["Every transition is moved up by 1.11 eV, which makes the least direct gap 4.90 eV, as in HSE06. That is also its band gap, to within 0.02 eV.", "The transition across r²SCAN+U's least direct gap is forbidden or nearly so: its Kane energy 2|p|²/m is under 0.01 eV. No transition at that point up to 3.0 eV higher has a mean Kane energy of 1 eV.", "Some polarisation reaches 1 per μm at 5.03 eV, and at 5.38 eV all of them do, a spread of 0.35 eV. The first polarisation lies at 30° from b and the last at 35° from a, 74° apart. In between, the strongest absorption falls back to 0.91 per μm, at 5.14 eV.", "Up to 12 eV, the mean ε₂, smoothed by 0.1 eV, has peaks of 1.0 at 7.6 eV and 1.4 at 10.2 eV.", "The remaining notes are on the crystal's structure and ground state.", "The crystal's structure is within 0.1 Å of space group Cm.", "The crystal's relaxation began in space group Cm with 12 atoms in the primitive cell, and didn't keep that symmetry."]}, "run_times": {"this_property": ["HSE06 single point with band energies (24 atoms, 18 k-points, bands at 6 k-points, spin-polarised): 94 s on 16 vCPUs (AMD EPYC).", "r²SCAN+U single point with independent-particle optics (24 atoms, 144 k-points, 72-point k-mesh for the optics, 236 bands, k·p interpolation between the k-points, spin-polarised): 2.7 min on 16 vCPUs (AMD EPYC).", "r²SCAN+U single point with independent-particle optics (24 atoms, 144 k-points, 1 k-point for the optics, 82 empty bands, spin-polarised): 4.0 min on 16 vCPUs (AMD EPYC).", "Together these used 2.2 vCPU-hours."]}}